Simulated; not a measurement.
{"material": "amorphous SiO₂", "defect": "interstitial Br", "method": "These results are calculated by density functional theory, in the hybrid HSE06 unless a key names another functional. The film is modelled by 6 periodic cells, with no surface, which were chosen from 12 for a low energy, a wide gap and few dangling bonds. First the learned potential PET-MAD-S 1.6 quenched them from the melt at about 80 K/ps, with springs to keep hot anions from pairing. r²SCAN then aged each by keeping whichever of over 100 local disturbances lowered it, and r²SCAN+rVV10 relaxed it to zero stress. Plain r²SCAN then relaxed its atoms once more. Each site is a random hollow of a cell. The film only relaxes about the defect, and isn't melted or annealed with it, so an impurity that was there during growth may be bonded otherwise. The search can move the defect by a bond or more, and to another place at each charge. Our plane-wave PAW DFT code relaxed each charge at fixed volume and spin, first in r²SCAN (500 eV) from distorted starts and from the neighbouring charges' structures, and then in HSE06 (450 eV) from the best of those, at the k-point (¼, ¼, ¼), with Γ too for the band edges. Spin–orbit coupling and zero-point motion are left out. Charged cells have Kumagai and Oba's correction, and vertical levels that of Gake et al., both in our own code, with the film's dielectric constants from perturbation theory in r²SCAN, at Γ in one to three of its cells.", "known_error": "In our tests, mostly on vacancies, H and main-group guests in oxides and nitrides, a site's thermodynamic level in HSE06 moved by 0.05 eV in VASP at the same structures (root mean square), by 0.2 in a cell four times as large, and by 0.2 with 60% more starts, which moved a mean of six sites by 0.1. Most hardly moved, and a few by 1 eV or more. Those starts moved HSE06's vertical levels by 0.4 eV, and formation energies in both HSE06 and r²SCAN by 0.2, apart from two sites in Si₃N₄. Where we compared them, HSE06's gaps of such cells lay from about 1.5 eV under measured ones (SiO₂ and AlN) to about 1 over (Nb₂O₅), so whether a level near an edge is in a real film's gap isn't settled.", "check_against_measurements": "In HSE06, eleven vertical levels in amorphous oxides were 0.9 eV from measured absorption, photoemission and detrapping energies (root mean square), which misses our bar of 0.6, though an absorption also has the attraction that these leave out. The error in a change was 1.2 eV, against 2.1 for predicting none. HSE06's thermodynamic levels in two silicate glasses failed against redox potentials in melts: under 80% of pairs were in order, and changes were worse than predicting none. A melt compensates each charge and these cells don't, and the errors follow the defect's charge, by about 1 eV for each unit.", "warnings": ["Some of these results are doubtful; see the notes after them."], "definitions": "A level is the Fermi level at which two relaxed charges are equal in energy, whatever barrier lies between them. A vertical level keeps the atoms of its first charge, and has no attraction between electron and hole. Each method's edges are its own highest filled and lowest empty levels of the same cell with nothing added. They can be tail states, and they and the film's own traps can lie on the miscoordinated atoms that a fast quench leaves. U is the level at which a charge gains an electron less that at which it loses one. It is given only at sites where every carrier is on or beside the defect, so its mean needn't be the difference of the mean levels. A carrier counts as spread if under about half of it lies in a sphere of 15 atoms' volume. So small a cell can't hold a shallow, hydrogen-like state. A state with no unpaired electron is spin-restricted. Each method has its own state of each charge, which is the lowest that it found, except that one with a spread carrier has to be 0.7 eV lower to count, and one with a carrier trapped elsewhere 0.5 eV. Charges that weren't tried can be lower, as the film itself can trap further carriers. A bond is any contact within 0.45 Å of the covalent radii's sum that no third atom bridges at over 80°. Formation energies have the Fermi level at the method's own valence edge, and exchange atoms with solid Br₂. They leave out what the glass itself gained, where undoing the defect shows a gain. An atom's spin or share is that in its Voronoi cell.", "charges_tried": ["+1", "0", "−1"], "site": "6 of 6", "place_angstrom": [6.46, 5.3, 9.57], "the_host_cells_atoms_by_number_of_bonds_in_r2scan": {"O": {"2": 72}, "Si": {"4": 36}}, "structure_before_relaxing_made_from_the_r2scan_host": {"lattice_angstrom": [[11.895, -0.315, -0.535], [-0.315, 11.763, -0.245], [-0.535, -0.245, 11.568]], "positions_angstrom": {"O1": [7.01, 2.31, 7.44], "O2": [3.79, 7.68, 5.48], "O3": [6.27, 6.72, 5.61], "O4": [5.13, 6.77, 0.76], "O5": [3.93, 9.84, 2.13], "O6": [6.2, 2.15, 0.77], "O7": [4.77, 0.91, 2.58], "O8": [8.99, 0.63, 6.83], "O9": [10.83, 5.07, 5.82], "O10": [11.4, 1.51, 8.77], "O11": [4.18, 3.23, 3.4], "O12": [0.66, 2.2, 5.0], "O13": [10.05, 10.08, 6.47], "O14": [0.04, 6.63, 8.41], "O15": [2.13, 10.5, 0.28], "O16": [8.41, 5.44, 6.81], "O17": [2.08, 1.24, 6.97], "O18": [3.14, 10.77, 6.29], "O19": [2.69, 3.73, 0.5], "O20": [10.22, 3.77, 8.01], "O21": [8.09, 3.7, -0.16], "O22": [11.34, 9.87, 0.41], "O23": [8.19, 1.07, -0.55], "O24": [7.39, 6.51, 1.95], "O25": [7.14, 1.1, 5.07], "O26": [2.71, 5.65, 10.67], "O27": [1.07, 5.8, 0.58], "O28": [11.13, 7.71, 5.82], "O29": [10.66, 0.18, 4.89], "O30": [2.34, 1.82, 2.39], "O31": [4.39, 5.68, 4.0], "O32": [10.57, 6.44, 10.13], "O33": [2.72, 7.92, 7.86], "O34": [10.15, 0.17, 10.63], "O35": [3.76, 1.35, 0.21], "O36": [8.92, 3.07, 5.81], "O37": [5.31, 3.92, 5.64], "O38": [3.78, 5.61, 7.1], "O39": [8.96, 4.37, 2.26], "O40": [5.44, 11.28, 0.52], "O41": [9.53, -0.34, 1.28], "O42": [0.64, 4.11, 9.96], "O43": [2.88, 8.02, 0.55], "O44": [6.59, 4.36, 3.34], "O45": [10.07, 8.13, 8.19], "O46": [5.7, 10.63, 5.77], "O47": [10.46, 4.79, 0.2], "O48": [4.04, 7.93, 10.1], "O49": [5.84, 2.22, 9.77], "O50": [2.49, 10.02, 9.41], "O51": [0.55, 3.34, 7.46], "O52": [8.44, 6.0, 4.28], "O53": [2.68, 3.6, 5.96], "O54": [6.37, 9.0, 1.28], "O55": [4.45, 3.1, 7.88], "O56": [3.46, 1.0, 4.77], "O57": [0.42, 8.62, 10.13], "O58": [10.0, 2.28, 0.91], "O59": [5.52, 7.82, 3.32], "O60": [1.1, 1.72, 0.12], "O61": [11.25, 7.17, 1.14], "O62": [8.12, 10.59, 4.76], "O63": [6.15, 10.86, 3.13], "O64": [8.51, 7.96, 6.07], "O65": [1.36, 9.08, 2.39], "O66": [5.13, 0.51, 7.88], "O67": [4.7, 9.65, 8.07], "O68": [0.16, 11.23, 9.79], "O69": [-0.16, 0.5, 3.05], "O70": [0.94, 11.39, 4.85], "O71": [10.65, 9.41, 2.6], "O72": [1.41, 6.48, 6.14], "Si73": [6.69, 2.12, 11.11], "Si74": [2.58, 0.16, 5.86], "Si75": [11.22, 7.31, 8.96], "Si76": [-0.22, 8.99, 2.05], "Si77": [2.59, 9.38, 1.37], "Si78": [11.45, 6.03, 0.0], "Si79": [4.05, 4.07, 6.67], "Si80": [5.48, 10.26, 1.8], "Si81": [9.93, 8.48, 6.62], "Si82": [5.12, 0.99, 1.01], "Si83": [1.14, 10.05, 10.3], "Si84": [6.65, 11.24, 4.6], "Si85": [9.39, 3.79, 0.82], "Si86": [8.01, 1.81, 6.27], "Si87": [10.57, 10.74, 1.59], "Si88": [7.88, 6.53, 5.71], "Si89": [9.61, 0.86, 0.18], "Si90": [4.62, 10.83, 6.95], "Si91": [1.51, 4.69, 11.2], "Si92": [9.32, 11.23, 5.64], "Si93": [5.01, 7.03, 4.63], "Si94": [6.11, 7.49, 1.82], "Si95": [2.91, 6.91, 6.63], "Si96": [7.85, 5.31, 2.94], "Si97": [2.47, 2.16, 0.8], "Si98": [-0.25, 3.35, 8.85], "Si99": [0.13, 0.71, 4.62], "Si100": [1.46, 2.62, 6.36], "Si101": [9.59, 4.33, 6.61], "Si102": [5.17, 4.27, 4.07], "Si103": [5.61, 2.02, 8.21], "Si104": [-0.3, 0.79, 10.53], "Si105": [3.52, 8.88, 8.88], "Si106": [3.64, 1.73, 3.36], "Si107": [3.45, 6.96, 11.27], "Si108": [-0.07, 6.61, 6.78], "Br109": [6.46, 5.3, 9.57]}}, "gap_in_hse06_ev": 7.48, "gap_in_r2scan_ev": 6.37, "levels": [{"charges": "+1/0", "above_valence_edge_in_hse06_ev": 1.54, "below_conduction_edge_in_hse06_ev": 5.95, "above_valence_edge_in_r2scan_ev": 0.61}, {"charges": "0/−1", "above_valence_edge_in_hse06_ev": 4.12, "below_conduction_edge_in_hse06_ev": 3.36, "above_valence_edge_in_r2scan_ev": 3.15}], "vertical_levels": [{"from_charge": "+1", "to_charge": "0", "above_valence_edge_in_hse06_ev": 4.57, "below_conduction_edge_in_hse06_ev": 2.91}, {"from_charge": "0", "to_charge": "−1", "above_valence_edge_in_hse06_ev": 5.11, "below_conduction_edge_in_hse06_ev": 2.37}, {"from_charge": "−1", "to_charge": "0", "above_valence_edge_in_hse06_ev": 2.3, "below_conduction_edge_in_hse06_ev": 5.18}], "u_by_charge_in_hse06_ev": {"0": 2.58}, "states_in_hse06": [{"charge": "+1", "unpaired_electrons": 0, "carriers": "on or beside the defect", "lowest_of_the_charges_tried_at_fermi_levels": "below 1.54 eV", "formation_energy_in_r2scan_ev": 0.47, "correction_included_in_hse06_ev": 0.61, "bonds_of_the_added_Br": "O at 1.86 Å", "new_bonds_between_anions": ["O45–Br109 at 1.86 Å"], "other_minima": [{"uncorrected_energy_over_this_in_hse06_ev": 0.14, "unpaired_electrons": 0}, {"uncorrected_energy_over_this_in_hse06_ev": 1.0, "unpaired_electrons": 2}], "unpaired_electrons_tried_in_either_method": [0, 2], "starts": {"HSE06": 4, "r²SCAN": 27}, "largest_force_ev_per_angstrom": 0.013, "relaxed_positions_of_atoms_that_moved_over_0.15_angstrom": {"O45": [9.94, 8.04, 8.21], "Br109": [8.53, 8.67, 9.24]}}, {"charge": "0", "unpaired_electrons": 1, "carriers": "on or beside the defect", "lowest_of_the_charges_tried_at_fermi_levels": "above 1.54 eV and below 4.12 eV", "formation_energy_in_r2scan_ev": 1.09, "bonds_of_the_added_Br": "none", "atoms_with_most_spin": [{"atom": "Br109", "spin": 0.93}], "unpaired_electrons_tried_in_either_method": [1], "starts": {"HSE06": 1, "r²SCAN": 29}, "largest_force_ev_per_angstrom": 0.014, "relaxed_positions_of_atoms_that_moved_over_0.15_angstrom": {"Br109": [7.64, 8.51, 10.05]}}, {"charge": "−1", "unpaired_electrons": 0, "lowest_of_the_charges_tried_at_fermi_levels": "above 4.12 eV", "formation_energy_in_r2scan_ev": 4.23, "correction_included_in_hse06_ev": 0.28, "bonds_of_the_added_Br": "Si at 2.48 Å", "other_minima": [{"uncorrected_energy_over_this_in_hse06_ev": 0.12, "unpaired_electrons": 0}], "unpaired_electrons_tried_in_either_method": [0], "starts": {"HSE06": 3, "r²SCAN": 18}, "largest_force_ev_per_angstrom": 0.014, "relaxed_positions_of_atoms_that_moved_over_0.15_angstrom": {"O4": [5.01, 6.84, 1.04], "O43": [2.93, 7.93, 0.43], "O48": [3.99, 8.2, 10.21], "O50": [2.4, 10.1, 9.26], "O59": [5.65, 7.91, 3.46], "Si77": [2.65, 9.25, 1.24], "Si107": [3.67, 6.87, 11.18], "Br109": [5.59, 5.8, 10.02]}}], "notes_on_the_results": {"warnings": ["HSE06 often shares a hole between two O in silica, as at five of our six sites of Al there, where spin resonance finds it on one."]}}